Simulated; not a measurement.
{"material": "Hf0.5Zr0.5O2 with La on 12.5% of the cation sites and compensating vacancies on 3.12% of the O sites, as a (001) film at +2% biaxial strain", "series": ["Hf0.5Zr0.5O2 with 2n La on cation sites and n anion vacancies, in a cell of 32 formula units, as a (001) film at +2% strain: the number n changes", "Hf0.5Zr0.5O2 with 4 X on cation sites and 2 anion vacancies, in a cell of 32 formula units, as a (001) film at +2% strain: the element X changes", "Hf0.5Zr0.5O2 with 4 La on cation sites and 2 anion vacancies, in a cell of 32 formula units, as a (001) film: the strain changes", "Fluorite oxides with 4 La on cation sites and 2 anion vacancies, in a cell of 32 formula units, as a (001) film at +2% strain: the host changes"], "method": "Plane-wave PAW DFT in our DFT code, with static nuclei, in a neutral periodic cell of 32 formula units, Hf14Zr14La4O62. Structures were searched with the learned potential PET-MAD, which also proposed the steps, and relaxed on r²SCAN+rVV10's forces at the k-point (¼, ¼, ¼). Values in r²SCAN, PBEsol and LDA are each relaxed again in that functional, on its own lattice, and HSE06's are single points on the r²SCAN+rVV10 structures. Energies, gaps and charges are taken on four k-points that include Γ, after a search for lower electronic states, which also tries spin in the main method, and in the others if the gap is narrow. A gap is between the last filled and the first empty level there, a defect's included. The smooth cutoff is centred at 570 eV, or 510 eV in HSE06. The film is a bulk cell with no surfaces, whose plane is held at this strain from the same composition's stress-free polar phase (positive is tensile). It can stretch and shear out of that plane. The polar phase's long axis is a, its polar and spacer layers alternate along b, and its polar axis is c. Space groups are those of the pure oxides. Each phase was tested for a plateau by relaxing its atoms further, towards 0.001 eV/Å, and then its cell if they moved, and any fall of over 0.5 meV per formula unit was kept. The cations are in one fixed quasi-random arrangement. Coordinations are Hoppe's effective ones, with their weighted bond lengths. PET-MAD tried each compensating vacancy or guest anion on each site in turn, separately in each stress-free phase. With several such vacancies that reaches only a few of their arrangements, so a phase's lowest one may lie several to tens of meV per formula unit under the one that is given. The search for the tetragonal phase leans against forms in which Hf and Zr lose their eighth bond, and of two searches for a sevenfold phase, one that keeps it whole is preferred to one that half collapses. Each rival phase is clamped to the same plane, in the lowest of the orientations that fit it best. The polar phase has the film's named orientation, and is listed again in its own lowest one, which is the fair match for its rivals. Lattices are in the first one's axes. The orientations that are tried follow the pure phase's shape and symmetry, so with dopants or vacancies an untried one can lie lower. The other methods keep the main one's orientations, which needn't be their lowest, as the functionals differ in how far they favour a denser one. A phase that wasn't found may last in an orientation that fits less well. Two cells' levels are lined up by the mean electrostatic potential at their O atoms. There is no vibrational, surface or interface energy.", "known_errors": ["The checks against measurements give mean differences, for r²SCAN+rVV10 unless another method is named. Our marks were set beforehand. A value's is in brackets, and changes between compositions or stresses have to be within 50% of their size, with 80% going the right way.", "The polar phase's lattice constants, against measured ones of HfO2 with Ce, Y or Zr and of ZrO2: 0.6% off on 16 values (mark 1%). This met our marks.", "The HSE06 gap, against a film of Hf0.5Zr0.5O2: 6% too high on 1 value (mark 10%). This met our marks.", "The tetragonal phase's energy over the monoclinic's at 0 K, against the heats of that change in hot HfO2 and ZrO2: 28% too high on 2 values (mark 30%); the change is 98% off. This missed our marks.", "Whether the dopants with which one lab found a high remanent polarisation (Y, La, Sr, Ba, Nd, Sm and Er) favour polar over monoclinic HfO2, at 6.25%, more than those with a low one (Al, Ga, In, Mg, Co and Ni): 42 of 42 pairs go the right way. This met our marks. The order within either group wasn't tested.", "Which way HfO2's phases move with more Y, Sr, Ba, Mg or Ce, against experiment: 5 of 6 go the right way. This met our marks. The wrong one is Mg's.", "Other dopants weren't checked, nor the effects of vacancies or strain.", "VASP's r²SCAN+rVV10 differs by 6% on 23 energies (of 36 meV per formula unit on average).", "In undoped crystals, on 33 energies (of 47 meV per formula unit on average), the differences from the RPA are 6% for r²SCAN+rVV10, 33% for r²SCAN, 13% for PBEsol, 35% for LDA and 50% for HSE06.", "A doped cell's stress-free phases are searched twice, the second time harder. So a lower form may remain.", "Another quasi-random arrangement of the dopants changed 84 energies between phases by 24% on average, and 28 meV per formula unit at most."], "doubts": ["Some of these results are doubtful; see the notes after them."], "energy_over_the_polar_phase_meV_per_formula_unit": {"monoclinic (P2₁/c)": {"r²SCAN+rVV10": -24.9, "r²SCAN": -40.4, "PBEsol": -39.9, "LDA": -27.3, "HSE06": -47.8, "methods_agree_on_the_sign": "yes"}, "antipolar orthorhombic (Pbca)": {"r²SCAN+rVV10": -11.6, "r²SCAN": -5.5, "PBEsol": -7.7, "LDA": -12.5, "HSE06": 0.9, "methods_agree_on_the_sign": "too close to tell"}, "tetragonal (P4₂/nmc)": {"r²SCAN+rVV10": 0.0, "r²SCAN": 3.1, "PBEsol": -0.2, "LDA": -9.5, "HSE06": 1.7, "methods_agree_on_the_sign": "no"}, "best-oriented polar": {"r²SCAN+rVV10": -12.1, "r²SCAN": -11.7, "PBEsol": -11.2, "LDA": -11.7, "HSE06": -10.1, "methods_agree_on_the_sign": "yes"}}, "lowest_of_these": {"r²SCAN+rVV10": "monoclinic", "r²SCAN": "monoclinic", "PBEsol": "monoclinic", "LDA": "monoclinic", "HSE06": "monoclinic"}, "changes": {"from": "Hf0.5Zr0.5O2 with La on 12.5% of the cation sites and compensating vacancies on 3.12% of the O sites, as a (001) film at 0% biaxial strain", "the monoclinic (P2₁/c) phase's energy over that of the polar phase in the film's named orientation, in meV per formula unit": {"r²SCAN+rVV10": -32.1, "r²SCAN": -33.7, "PBEsol": -32.8, "LDA": -34.4, "HSE06": -32.6, "methods_agree_on_the_sign": "yes"}, "the antipolar orthorhombic (Pbca) phase's energy over that of the polar phase in the film's named orientation, in meV per formula unit": {"r²SCAN+rVV10": -13.1, "r²SCAN": -10.0, "PBEsol": -11.5, "LDA": -14.8, "HSE06": -5.8, "methods_agree_on_the_sign": "yes"}, "the tetragonal (P4₂/nmc) phase's energy over that of the polar phase in the film's named orientation, in meV per formula unit": {"r²SCAN+rVV10": 15.5, "r²SCAN": 13.7, "PBEsol": 15.8, "LDA": 18.5, "HSE06": 16.1, "methods_agree_on_the_sign": "yes", "note": "In the other case the tetragonal cell has lost many of its eighth bonds."}, "the best-oriented polar phase's energy over that of the polar phase in the film's named orientation, in meV per formula unit": {"r²SCAN+rVV10": -12.1, "r²SCAN": -11.7, "PBEsol": -11.2, "LDA": -11.7, "HSE06": -10.1, "methods_agree_on_the_sign": "yes"}, "the polar phase's gap, in eV": {"r²SCAN+rVV10": -0.08, "r²SCAN": -0.05, "PBEsol": -0.01, "LDA": -0.02, "HSE06": -0.08, "methods_agree_on_the_sign": "too close to tell"}, "the polar phase's last filled and first empty levels, in eV": {"HSE06": [-0.04, -0.12]}}, "phases": {"polar orthorhombic (Pca2₁)": {"search": "PET-MAD relaxed 17 starts, of which 17 kept this phase, and r²SCAN+rVV10 refined 1.", "r²SCAN+rVV10": {"a_b_c_A": [5.393, 5.214, 5.096], "angles_deg": [89.0, 90.4, 90.0], "volume_per_cation_site_A3": 35.82, "by_element": {"La": {"coordination": 7.1, "bond_A": 2.445, "bader_charge_e": 2.16}, "Hf": {"coordination": 6.4, "bond_A": 2.14, "bader_charge_e": 2.73}, "Zr": {"coordination": 6.1, "bond_A": 2.138, "bader_charge_e": 2.67}, "O": {"coordination": 3.1, "bond_A": 2.153, "bader_charge_e": -1.36}}, "mean_anion_shifts_from_fluorite_A": {"tetragonal_along_a": 0.336, "polar_along_c": 0.194, "antipolar_along_c": 0.204}, "mean_stress_in_the_plane_GPa": 6.6, "rms_shift_from_the_pure_phase_A": 0.3}, "r²SCAN": {"a_b_c_A": [5.414, 5.228, 5.112], "angles_deg": [89.0, 90.7, 90.0]}, "PBEsol": {"a_b_c_A": [5.384, 5.208, 5.088], "angles_deg": [89.0, 90.6, 90.0]}, "LDA": {"a_b_c_A": [5.332, 5.169, 5.043], "angles_deg": [88.9, 90.3, 90.0]}, "gap_eV": {"r²SCAN+rVV10": 4.11, "r²SCAN": 4.16, "PBEsol": 3.69, "LDA": 3.63, "HSE06": 5.22}, "lowest_sites_found": [{"what": "anion vacancy", "bonded_sites": ["Hf", "La", "Zr"], "nearest_dopant_A": 2.1, "nearest_vacancy_A": 6.0}, {"what": "anion vacancy", "bonded_sites": ["Hf", "Hf", "Hf", "Zr"], "nearest_dopant_A": 4.2, "nearest_vacancy_A": 6.0}]}, "monoclinic (P2₁/c)": {"search": "PET-MAD relaxed 22 starts, of which 22 kept this phase, and r²SCAN+rVV10 refined 2.", "r²SCAN+rVV10": {"a_b_c_A": [5.393, 5.214, 5.2], "angles_deg": [89.9, 98.6, 90.0], "volume_per_cation_site_A3": 36.15, "by_element": {"La": {"coordination": 6.5, "bond_A": 2.394, "bader_charge_e": 2.15}, "Hf": {"coordination": 6.4, "bond_A": 2.122, "bader_charge_e": 2.71}, "Zr": {"coordination": 6.5, "bond_A": 2.139, "bader_charge_e": 2.67}, "O": {"coordination": 3.2, "bond_A": 2.144, "bader_charge_e": -1.35}}, "mean_stress_in_the_plane_GPa": 0.2}, "r²SCAN": {"a_b_c_A": [5.414, 5.228, 5.216], "angles_deg": [89.9, 98.7, 90.0]}, "PBEsol": {"a_b_c_A": [5.384, 5.208, 5.199], "angles_deg": [89.9, 99.0, 90.0]}, "LDA": {"a_b_c_A": [5.332, 5.169, 5.158], "angles_deg": [89.9, 98.9, 90.0]}, "gap_eV": {"r²SCAN+rVV10": 4.08, "r²SCAN": 4.11, "PBEsol": 3.61, "LDA": 3.57, "HSE06": 5.17}, "last_filled_and_first_empty_levels'_shifts_from_the_polar_phase_eV": {"HSE06": [0.01, -0.04]}, "lowest_sites_found": [{"what": "anion vacancy", "bonded_sites": ["Hf", "La", "Zr"], "nearest_dopant_A": 2.1, "nearest_vacancy_A": 5.6}, {"what": "anion vacancy", "bonded_sites": ["Hf", "Hf", "Zr"], "nearest_dopant_A": 3.6, "nearest_vacancy_A": 5.6}]}, "antipolar orthorhombic (Pbca)": {"search": "PET-MAD relaxed 18 starts, of which 18 kept this phase, and r²SCAN+rVV10 refined 1.", "r²SCAN+rVV10": {"a_b_c_A": [5.393, 5.214, 5.014], "angles_deg": [89.9, 90.4, 90.0], "volume_per_cation_site_A3": 35.24, "by_element": {"La": {"coordination": 7.0, "bond_A": 2.439, "bader_charge_e": 2.16}, "Hf": {"coordination": 6.5, "bond_A": 2.139, "bader_charge_e": 2.72}, "Zr": {"coordination": 6.4, "bond_A": 2.15, "bader_charge_e": 2.67}, "O": {"coordination": 3.2, "bond_A": 2.155, "bader_charge_e": -1.36}}, "mean_stress_in_the_plane_GPa": 5.3}, "r²SCAN": {"a_b_c_A": [5.414, 5.228, 5.03], "angles_deg": [89.9, 90.4, 90.0]}, "PBEsol": {"a_b_c_A": [5.384, 5.208, 5.009], "angles_deg": [89.9, 90.4, 90.0]}, "LDA": {"a_b_c_A": [5.332, 5.169, 4.967], "angles_deg": [89.8, 90.4, 90.0]}, "gap_eV": {"r²SCAN+rVV10": 4.18, "r²SCAN": 4.19, "PBEsol": 3.7, "LDA": 3.67, "HSE06": 5.29}, "last_filled_and_first_empty_levels'_shifts_from_the_polar_phase_eV": {"HSE06": [-0.01, 0.06]}, "lowest_sites_found": [{"what": "anion vacancy", "bonded_sites": ["Hf", "La", "Zr"], "nearest_dopant_A": 2.0, "nearest_vacancy_A": 6.6}, {"what": "anion vacancy", "bonded_sites": ["Hf", "Hf", "La"], "nearest_dopant_A": 2.0, "nearest_vacancy_A": 6.6}]}, "tetragonal (P4₂/nmc)": {"search": "PET-MAD relaxed 27 starts, of which 25 kept this phase, and r²SCAN+rVV10 refined 2.", "r²SCAN+rVV10": {"a_b_c_A": [5.393, 5.214, 5.096], "angles_deg": [92.1, 89.6, 90.0], "volume_per_cation_site_A3": 35.8, "by_element": {"La": {"coordination": 7.5, "bond_A": 2.471, "bader_charge_e": 2.16}, "Hf": {"coordination": 6.4, "bond_A": 2.141, "bader_charge_e": 2.73}, "Zr": {"coordination": 6.3, "bond_A": 2.151, "bader_charge_e": 2.68}, "O": {"coordination": 3.2, "bond_A": 2.165, "bader_charge_e": -1.36}}, "mean_stress_in_the_plane_GPa": 7.9, "rms_shift_from_the_pure_phase_A": 0.35, "share_of_Hf_and_Zr_with_eight_bonds_of_those_that_vacancies_allow": 0.24}, "r²SCAN": {"a_b_c_A": [5.414, 5.228, 5.115], "angles_deg": [92.3, 89.8, 90.0]}, "PBEsol": {"a_b_c_A": [5.384, 5.208, 5.084], "angles_deg": [92.2, 89.7, 90.0]}, "LDA": {"a_b_c_A": [5.332, 5.169, 5.037], "angles_deg": [92.4, 89.6, 90.0]}, "gap_eV": {"r²SCAN+rVV10": 4.15, "r²SCAN": 4.12, "PBEsol": 3.69, "LDA": 3.76, "HSE06": 5.29}, "last_filled_and_first_empty_levels'_shifts_from_the_polar_phase_eV": {"HSE06": [0.18, 0.24]}, "lowest_sites_found": [{"what": "anion vacancy", "bonded_sites": ["Zr", "Zr", "Zr", "Zr"], "nearest_dopant_A": 4.2, "nearest_vacancy_A": 6.5}, {"what": "anion vacancy", "bonded_sites": ["Hf", "Hf", "Zr", "Zr"], "nearest_dopant_A": 4.4, "nearest_vacancy_A": 6.5}]}, "best-oriented polar": {"search": "PET-MAD relaxed 18 starts, of which 18 kept this phase, and r²SCAN+rVV10 refined 2.", "r²SCAN+rVV10": {"a_b_c_A": [5.393, 5.214, 5.061], "angles_deg": [89.0, 89.9, 90.0], "volume_per_cation_site_A3": 35.58, "by_element": {"La": {"coordination": 7.1, "bond_A": 2.441, "bader_charge_e": 2.16}, "Hf": {"coordination": 6.4, "bond_A": 2.137, "bader_charge_e": 2.72}, "Zr": {"coordination": 6.1, "bond_A": 2.136, "bader_charge_e": 2.67}, "O": {"coordination": 3.1, "bond_A": 2.15, "bader_charge_e": -1.36}}, "mean_stress_in_the_plane_GPa": 4.9}, "r²SCAN": {"a_b_c_A": [5.414, 5.228, 5.075], "angles_deg": [89.0, 89.8, 90.0]}, "PBEsol": {"a_b_c_A": [5.384, 5.208, 5.052], "angles_deg": [89.0, 89.9, 90.0]}, "LDA": {"a_b_c_A": [5.332, 5.169, 5.01], "angles_deg": [89.0, 89.9, 90.0]}, "gap_eV": {"r²SCAN+rVV10": 4.19, "r²SCAN": 4.22, "PBEsol": 3.73, "LDA": 3.69, "HSE06": 5.3}, "last_filled_and_first_empty_levels'_shifts_from_the_polar_phase_eV": {"HSE06": [-0.02, 0.06]}}, "non-polar orthorhombic (Pbcn)": {"not_found": "It wasn't found without stress, so it wasn't tried as a film."}}, "r²SCAN+rVV10_structure_of_the_polar_phase": {"cell_A": [[10.786, 0.0, 0.0], [0.0, 10.428, 0.0], [-0.07, 0.178, 10.19]], "fractional_positions": {"La": "0.0077 0.0041 0.0068; 0.2430 0.4984 0.2457; 0.4989 0.4860 0.5049; 0.5033 0.7682 0.7487", "Hf": "0.0041 0.0102 0.4950; 0.9787 0.2483 0.7455; 0.0164 0.5063 0.5040; 0.9865 0.7382 0.2523; 0.2593 0.2368 0.4930; 0.2632 0.7439 0.5018; 0.5130 0.2433 0.2539; 0.4758 0.2320 0.7549; 0.5133 0.5143 0.9870; 0.4870 0.7448 0.2522; 0.7576 0.9880 0.7692; 0.7605 0.2487 0.9988; 0.7587 0.2523 0.5007; 0.7653 0.7414 0.9978", "Zr": "0.9748 0.2532 0.2571; 0.0153 0.5122 0.9978; 0.9866 0.7429 0.7427; 0.2286 0.0015 0.2616; 0.2250 0.0084 0.7389; 0.2586 0.2347 0.9813; 0.2399 0.5154 0.7492; 0.2693 0.7486 0.0002; 0.5137 0.0160 0.0087; 0.5014 0.0061 0.4927; 0.7395 0.9999 0.2589; 0.7332 0.5150 0.2441; 0.7597 0.5081 0.7618; 0.7623 0.7329 0.4926", "O": "0.1611 0.1460 0.1279; 0.1034 0.1417 0.3714; 0.1248 0.1454 0.6163; 0.1185 0.1607 0.8637; 0.0552 0.4035 0.1679; 0.1590 0.3942 0.4383; 0.0737 0.4102 0.6844; 0.1883 0.4147 0.9472; 0.1269 0.6600 0.1169; 0.1054 0.6419 0.3797; 0.1362 0.6450 0.6227; 0.1122 0.6386 0.8671; 0.0717 0.9036 0.2019; 0.1745 0.9123 0.4383; 0.0538 0.9137 0.6705; 0.1798 0.8960 0.9040; 0.4060 0.1599 0.1123; 0.3626 0.1027 0.3703; 0.3772 0.1173 0.6182; 0.3588 0.1043 0.8683; 0.3866 0.3418 0.3628; 0.3334 0.3560 0.6497; 0.4217 0.3566 0.9000; 0.4007 0.6235 0.1181; 0.3599 0.6318 0.3720; 0.3692 0.6178 0.6296; 0.3637 0.6141 0.8794; 0.3203 0.8540 0.1777; 0.4323 0.8430 0.4298; 0.3164 0.8642 0.6591; 0.4249 0.8596 0.9410; 0.6493 0.1406 0.1339; 0.6129 0.1341 0.3928; 0.6094 0.1448 0.8796; 0.5484 0.4051 0.1505; 0.6630 0.3770 0.3776; 0.5976 0.2879 0.6194; 0.6698 0.3999 0.9049; 0.6385 0.6455 0.1232; 0.6172 0.6445 0.3697; 0.6549 0.6060 0.6257; 0.6312 0.6359 0.8801; 0.5668 0.9149 0.1821; 0.6751 0.8961 0.4201; 0.5914 0.9836 0.6680; 0.6647 0.8996 0.9227; 0.8846 0.1351 0.1333; 0.8558 0.1129 0.3810; 0.8716 0.1093 0.6269; 0.8548 0.1289 0.8720; 0.8098 0.3640 0.1547; 0.9123 0.3525 0.4217; 0.8277 0.3543 0.6602; 0.9221 0.3602 0.9076; 0.8862 0.6199 0.1210; 0.8617 0.6054 0.3713; 0.8976 0.6121 0.6237; 0.8719 0.6166 0.8765; 0.8260 0.8573 0.1563; 0.9215 0.8470 0.4180; 0.8009 0.8323 0.6635; 0.8947 0.8570 0.8856"}}, "notes_on_the_results": {"doubts": ["The cell that is listed as the polar phase is strongly distorted, and lies 31% of the way to the tetragonal phase. The other energies count from it.", "The cell that is listed as tetragonal is so only on average. It has distorted with the cell's own period, and only 24% of the Hf and Zr that could have eight bonds keep them. An undistorted tetragonal phase would lie higher.", "The cell that is listed as the best-oriented polar phase is strongly distorted, and lies 26% of the way to the tetragonal phase."]}, "run_times": ["one phase's search with PET-MAD, and its r²SCAN+rVV10 relaxations in our DFT code, 3 runs (94 atoms): 1,320 to 1,995 s each on 4 vCPUs (AMD EPYC).", "one phase's search with PET-MAD, and its r²SCAN+rVV10 relaxations in our DFT code, 7 runs (94 atoms): 1,019 to 6,401 s each on 8 vCPUs (AMD EPYC, Intel Xeon).", "tighter r²SCAN+rVV10 relaxations of the phases in our DFT code, 6 runs (94 atoms): 84 to 232 s each on 8 vCPUs (AMD EPYC 9755, Intel Xeon).", "one phase's r²SCAN+rVV10 relaxations in our DFT code as a clamped film, with starts and steps from PET-MAD, 5 runs (94 atoms): 184 to 542 s each on 8 vCPUs (AMD EPYC, AMD EPYC 9755).", "r²SCAN+rVV10 single points in our DFT code, with a search for lower electronic states and Bader charges (94 atoms): 1,739 s on 8 vCPUs (AMD EPYC 9755).", "the phases, bands and saddle relaxed again in r²SCAN, in our DFT code, with steps from PET-MAD (94 atoms): 1,646 s on 8 vCPUs (AMD EPYC 9755).", "tighter r²SCAN relaxations of the phases in our DFT code (94 atoms): 431 s on 8 vCPUs (AMD EPYC 9755).", "r²SCAN single points in our DFT code, with a search for lower electronic states (94 atoms): 610 s on 8 vCPUs (AMD EPYC 9755).", "the phases, bands and saddle relaxed again in PBEsol, in our DFT code, with steps from PET-MAD (94 atoms): 1,970 s on 8 vCPUs (AMD EPYC 9755).", "tighter PBEsol relaxations of the phases in our DFT code (94 atoms): 279 s on 8 vCPUs (AMD EPYC 9755).", "PBEsol single points in our DFT code, with a search for lower electronic states (94 atoms): 194 s on 8 vCPUs (AMD EPYC 9755).", "the phases, bands and saddle relaxed again in LDA, in our DFT code, with steps from PET-MAD (94 atoms): 1,559 s on 8 vCPUs (AMD EPYC 9755).", "tighter LDA relaxations of the phases in our DFT code (94 atoms): 266 s on 8 vCPUs (AMD EPYC 9755).", "LDA single points in our DFT code, with a search for lower electronic states (94 atoms): 185 s on 8 vCPUs (AMD EPYC 9755).", "HSE06 single points in our DFT code, with a search for lower electronic states (94 atoms): 62 s on one H100."]}